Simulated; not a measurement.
{"material": "amorphous SiO₂/largely crystalline HfO₂ with an oxide layer of 75% Te and 25% Zr", "family": "dipole layers between amorphous silica and largely crystalline hafnia", "design": {"dopant": "Te", "codopant": "Zr", "share": 25}, "added_cations_1e14_per_cm2": {"Te": 5.44, "Zr": 1.81}, "method": "Learned potentials made this structure. NEP89 quenched the two films, and PET-MAD relaxed them, and then, with every mass set to 25 u, melted the middle of the stack at 5000 K, held it at 3200 K for 4.5 ps, cooled it to 1400 K in 9 ps and then to 100 K, and relaxed it. r²SCAN at 500 eV (PAW, Γ point, dipole correction) then relaxed it for up to 12 steps, towards 0.12 eV/Å. Atoms tagged 0 stayed where the potentials put them, and those tagged 2 moved as one body. The undoped stacks' and crystalline oxides' values were calculated beforehand in the DFT code, with the same PAW files. A threshold shift is the vacuum step of a blank, which is the same stack with a layer of HfO₂, less this stack's.", "check_against_measurements": "This method missed its check: for six elements, differences between mean shifts were 0.32 V off, where 0.25 was allowed and predicting no change gives 0.44. That supports a large change's direction, and not its size. The other quantities are unchecked. No measured shift was compared for Te. No measured shift was compared for Zr.", "limits": "There is no silicon channel, gate metal or fixed charge, and the layer was put at the interface by hand. The potentials have no explicit long-range electrostatics. PET-MAD's energies favour large dipoles more than r²SCAN's do, so it probably exaggerates differences between layers. The slab's free faces can set its gap. The melt's height is fixed by an assumed volume for each oxide, which the added thickness mostly repeats.", "note": "This is one small glass. Its step scatters from glass to glass by 0.6 to 1.2 V, depending on the layer, so only the mean of many is a prediction. A state's shares are as the DFT code divides it among the atoms, and another division would give other shares.", "zero_of_the_shifts": "The blank only adds HfO₂ to HfO₂, which should shift nothing, yet its vacuum step lies 0.26 ± 0.05 V from that of the stack with no layer, for an unknown cause. So the zero of these shifts is unsure by about that much, and those from the blank were mostly more negative than the measured ones.", "threshold_shift_of_all_cells_V": {"mean": -0.697, "standard_error": 0.067, "cells": 126, "mean_from_the_stack_with_no_layer": -0.439}, "r2SCAN": {"vacuum_step_hafnia_less_silica_eV": -1.045, "slab_gap_eV": 3.491, "highest_filled_state_shares": {"O": 0.75, "Si": 0.01, "Hf": 0.01, "Te": 0.22, "Zr": 0.01}, "lowest_empty_state_shares": {"O": 0.46, "Si": 0.01, "Hf": 0.04, "Te": 0.46, "Zr": 0.03}, "threshold_shift_V": -0.126, "largest_force_left_eV_per_angstrom": 0.114, "dopants": {"Te": {"effective_coordination_number": 3.33, "oxygen_bond_angstrom": 1.929, "share_of_its_oxygens_on_Si": 0.17, "share_of_its_oxygens_on_Hf": 0.44}, "Zr": {"effective_coordination_number": 6.39, "oxygen_bond_angstrom": 2.155, "share_of_its_oxygens_on_Si": 0.08, "share_of_its_oxygens_on_Hf": 0.5}}, "Si_O_Si_bridges": 46, "oxygens_on_one_Si": 4, "O_O_bonds": 0}, "structure_from_the_learned_potentials": {"cell_angstrom": [10.5, 10.5, 30.0], "elements": "O O O O O Si Si O O O O O O O Si O O Si O O O Si Si Si Si O O Si O O O Si O Si O O O O O O O Si O O O Si O Si O O Si Si O O Si O Si O O Si Si O O O Si O Si O O Si O Si Hf Hf Hf Hf Hf O O O O Hf O O Hf O Hf Hf Hf O O O O Hf O Hf O O O O O O O O O O O O O O O Hf Hf O Hf O Hf O O O Hf O Hf O O O O Hf O Hf O Hf Hf Hf O O O O O O O O O Hf Te Te Te Zr O Te O O O O O O O O O Te O Te O O O O O Zr", "tags": "111011110011111000011110100010110000011011011000010000010010110001100001212121212122212122111222111222212211211212212212111122111111212212212211111111111111111111111111", "positions_angstrom": [[2.684, 0.295, 14.841], [2.556, 9.054, 10.861], [2.343, 4.672, 10.166], [6.349, 4.383, 5.954], [6.918, 9.089, 9.346], [3.255, 7.993, 11.895], [2.148, 4.929, 11.748], [4.694, 7.48, 11.381], [3.03, 7.819, 6.307], [0.044, 4.913, 8.685], [0.043, 0.211, 10.275], [10.047, 1.968, 12.185], [8.199, 0.024, 11.347], [7.322, 4.674, 14.626], [3.903, 10.486, 13.795], [4.617, 9.996, 6.475], [5.6, 1.878, 5.961], [1.66, 4.864, 8.741], [2.139, 3.711, 7.709], [3.528, 9.003, 13.171], [7.262, 8.061, 11.727], [6.994, 4.386, 13.066], [2.601, 9.679, 9.345], [7.954, 4.515, 6.219], [6.19, 6.903, 11.261], [3.749, 8.804, 8.656], [10.024, 2.492, 7.64], [2.183, 3.877, 6.088], [6.394, 5.65, 12.236], [4.959, 3.397, 8.034], [4.39, 4.27, 18.66], [9.756, 3.482, 11.682], [3.728, 3.622, 5.658], [8.817, 10.15, 6.355], [9.662, 0.844, 5.623], [1.021, 2.878, 5.493], [1.15, 9.013, 8.654], [5.819, 3.233, 12.855], [6.477, 6.577, 9.678], [2.187, 6.271, 8.146], [0.588, 4.416, 12.026], [4.425, 2.735, 12.14], [5.723, 0.973, 8.433], [9.325, 8.512, 10.066], [3.175, 0.794, 9.151], [6.803, 7.678, 8.506], [1.872, 5.429, 5.68], [10.202, 9.527, 9.137], [5.679, 7.827, 7.337], [4.002, 1.278, 12.773], [5.149, 3.364, 6.406], [10.038, 2.383, 6.013], [9.385, 9.998, 7.856], [8.171, 4.303, 7.834], [5.798, 0.552, 6.851], [4.655, 2.511, 10.532], [9.48, 3.697, 8.582], [8.848, 3.365, 5.473], [10.196, 10.045, 13.006], [4.233, 8.568, 7.142], [7.898, 9.086, 10.644], [9.314, 3.272, 10.123], [7.244, 10.468, 6.472], [8.555, 5.945, 5.702], [9.135, 7.288, 6.422], [3.249, 3.885, 12.41], [4.531, 1.94, 9.019], [8.223, 7.359, 7.78], [0.26, 7.228, 6.599], [1.817, 6.752, 6.635], [8.934, 8.699, 5.62], [9.757, 0.456, 11.699], [0.842, 1.344, 24.091], [5.116, 4.801, 20.489], [3.436, 3.095, 23.006], [10.435, 8.265, 20.387], [8.685, 6.594, 22.983], [3.728, 3.067, 20.836], [2.32, 4.843, 22.711], [6.572, 8.32, 18.759], [7.565, 4.845, 22.698], [2.666, 3.04, 18.84], [4.807, 3.099, 24.48], [7.249, 10.089, 24.516], [6.101, 1.343, 24.102], [1.637, 8.338, 19.211], [3.437, 6.596, 23.003], [7.83, 2.848, 18.993], [8.683, 10.094, 22.982], [1.994, 3.092, 24.527], [6.258, 6.413, 20.254], [0.974, 6.58, 20.943], [6.198, 10.013, 20.551], [6.102, 4.844, 24.1], [10.052, 3.094, 24.458], [0.846, 4.842, 24.093], [7.11, 10.161, 16.875], [1.306, 1.637, 19.374], [3.8, 1.314, 18.876], [4.847, 1.351, 22.521], [4.847, 8.345, 22.519], [7.25, 6.594, 24.514], [1.992, 6.595, 24.52], [3.716, 10.118, 20.905], [7.566, 8.344, 22.695], [10.094, 1.348, 22.501], [9.028, 1.209, 18.805], [9.255, 3.079, 20.745], [10.094, 8.348, 22.503], [10.166, 3.288, 16.305], [6.382, 3.233, 20.46], [6.103, 8.342, 24.098], [7.869, 6.784, 18.844], [7.25, 3.096, 24.516], [0.846, 8.345, 24.091], [3.686, 6.549, 20.707], [3.435, 10.098, 23.003], [4.806, 10.098, 24.475], [8.014, 0.88, 14.541], [1.991, 10.095, 24.524], [2.406, 10.262, 19.335], [8.88, 6.709, 20.756], [5.119, 1.338, 20.389], [5.296, 10.338, 14.626], [10.053, 6.596, 24.457], [4.806, 6.596, 24.479], [6.558, 5.522, 17.497], [5.12, 8.288, 20.249], [2.414, 6.537, 12.117], [2.108, 6.357, 19.172], [6.484, 1.315, 18.878], [10.15, 5.04, 20.344], [8.683, 3.095, 22.983], [10.188, 1.165, 20.447], [2.318, 1.347, 22.708], [10.094, 4.843, 22.505], [8.87, 10.058, 20.816], [2.321, 8.348, 22.71], [4.844, 4.849, 22.52], [0.914, 10.068, 20.743], [10.05, 10.1, 24.457], [7.565, 1.344, 22.705], [7.609, 3.067, 17.026], [7.603, 10.085, 18.982], [9.027, 9.283, 14.403], [3.75, 8.214, 16.736], [4.833, 5.228, 16.845], [10.357, 7.684, 16.803], [10.1, 7.746, 14.678], [1.237, 0.896, 15.963], [8.638, 4.77, 18.835], [10.453, 5.692, 15.982], [9.94, 9.792, 16.032], [4.005, 8.997, 18.638], [4.073, 6.651, 18.011], [4.668, 6.809, 15.642], [8.445, 4.034, 12.42], [2.225, 2.418, 16.749], [2.162, 4.779, 17.499], [1.232, 4.272, 15.895], [0.092, 6.416, 18.642], [6.572, 1.016, 15.702], [1.48, 4.367, 19.846], [8.498, 6.809, 16.871], [9.194, 8.566, 18.672], [1.733, 10.243, 17.323], [1.992, 7.453, 16.738], [8.445, 4.757, 16.329]]}, "structure_after_r2SCAN": {"cell_angstrom": [10.5, 10.5, 30.0], "elements": "O O O O O Si Si O O O O O O O Si O O Si O O O Si Si Si Si O O Si O O O Si O Si O O O O O O O Si O O O Si O Si O O Si Si O O Si O Si O O Si Si O O O Si O Si O O Si O Si Hf Hf Hf Hf Hf O O O O Hf O O Hf O Hf Hf Hf O O O O Hf O Hf O O O O O O O O O O O O O O O Hf Hf O Hf O Hf O O O Hf O Hf O O O O Hf O Hf O Hf Hf Hf O O O O O O O O O Hf Te Te Te Zr O Te O O O O O O O O O Te O Te O O O O O Zr", "tags": "111011110011111000011110100010110000011011011000010000010010110001100001212121212122212122111222111222212211211212212212111122111111212212212211111111111111111111111111", "positions_angstrom": [[2.682, 0.339, 14.701], [2.515, 9.046, 10.82], [2.307, 4.635, 10.166], [6.349, 4.383, 5.954], [6.903, 9.089, 9.323], [3.177, 7.942, 11.833], [2.069, 4.893, 11.736], [4.628, 7.472, 11.31], [3.03, 7.819, 6.307], [0.044, 4.913, 8.685], [0.012, 0.216, 10.268], [9.988, 1.953, 12.179], [8.14, 0.022, 11.288], [6.999, 4.589, 14.488], [3.82, 10.43, 13.61], [4.617, 9.996, 6.475], [5.6, 1.878, 5.961], [1.66, 4.864, 8.741], [2.139, 3.711, 7.709], [3.374, 8.917, 13.13], [7.212, 8.014, 11.671], [6.838, 4.301, 12.925], [2.591, 9.683, 9.317], [7.954, 4.515, 6.219], [6.118, 6.876, 11.2], [3.749, 8.804, 8.656], [10.024, 2.492, 7.64], [2.183, 3.877, 6.088], [6.262, 5.567, 12.096], [4.959, 3.397, 8.034], [3.958, 4.067, 18.293], [9.678, 3.461, 11.67], [3.728, 3.622, 5.658], [8.817, 10.15, 6.355], [9.662, 0.844, 5.623], [1.021, 2.878, 5.493], [1.15, 9.013, 8.654], [5.716, 3.114, 12.711], [6.44, 6.559, 9.627], [2.187, 6.271, 8.146], [0.503, 4.402, 12.004], [4.293, 2.678, 12.044], [5.723, 0.973, 8.433], [9.313, 8.507, 10.057], [3.144, 0.791, 9.077], [6.803, 7.678, 8.506], [1.872, 5.429, 5.68], [10.202, 9.527, 9.137], [5.679, 7.827, 7.337], [3.837, 1.197, 12.553], [5.149, 3.364, 6.406], [10.038, 2.383, 6.013], [9.385, 9.998, 7.856], [8.171, 4.303, 7.834], [5.798, 0.552, 6.851], [4.536, 2.554, 10.444], [9.48, 3.697, 8.582], [8.848, 3.365, 5.473], [10.053, 10.0, 12.968], [4.233, 8.568, 7.142], [7.874, 9.063, 10.622], [9.278, 3.251, 10.105], [7.244, 10.468, 6.472], [8.555, 5.945, 5.702], [9.135, 7.288, 6.422], [3.148, 3.834, 12.401], [4.496, 1.936, 8.967], [8.223, 7.359, 7.78], [0.26, 7.228, 6.599], [1.817, 6.752, 6.635], [8.934, 8.699, 5.62], [9.693, 0.446, 11.677], [0.351, 1.162, 23.718], [4.648, 4.621, 20.126], [2.946, 2.912, 22.633], [9.952, 8.095, 20.031], [8.194, 6.412, 22.61], [3.251, 2.894, 20.466], [1.829, 4.661, 22.338], [6.094, 8.156, 18.377], [7.074, 4.663, 22.325], [2.219, 2.864, 18.498], [4.316, 2.916, 24.106], [6.758, 9.906, 24.143], [5.61, 1.16, 23.729], [1.071, 8.16, 18.717], [2.946, 6.414, 22.63], [7.381, 2.658, 18.704], [8.192, 9.912, 22.609], [1.503, 2.91, 24.154], [5.772, 6.244, 19.907], [0.513, 6.423, 20.574], [5.732, 9.834, 20.19], [5.611, 4.662, 23.726], [9.561, 2.912, 24.085], [0.355, 4.66, 23.72], [6.857, 10.108, 16.555], [0.861, 1.448, 19.007], [3.347, 1.128, 18.528], [4.356, 1.168, 22.148], [4.356, 8.162, 22.146], [6.76, 6.412, 24.141], [1.501, 6.412, 24.147], [3.248, 9.922, 20.534], [7.075, 8.161, 22.322], [9.603, 1.165, 22.128], [8.576, 1.03, 18.485], [8.796, 2.898, 20.383], [9.604, 8.166, 22.13], [9.818, 3.151, 16.012], [5.915, 3.064, 20.14], [5.612, 8.159, 23.725], [7.374, 6.62, 18.5], [6.759, 2.913, 24.143], [0.355, 8.163, 23.718], [3.205, 6.37, 20.332], [2.944, 9.915, 22.629], [4.315, 9.915, 24.101], [7.872, 0.993, 14.406], [1.5, 9.913, 24.15], [1.95, 10.065, 18.959], [8.41, 6.522, 20.385], [4.654, 1.154, 20.031], [5.273, 10.275, 14.282], [9.562, 6.413, 24.084], [4.315, 6.414, 24.106], [6.113, 5.324, 17.2], [4.65, 8.12, 19.889], [2.34, 6.5, 12.068], [1.656, 6.192, 18.826], [6.031, 1.148, 18.542], [9.702, 4.861, 19.973], [8.192, 2.913, 22.61], [9.754, 0.98, 20.089], [1.828, 1.164, 22.335], [9.603, 4.66, 22.132], [8.419, 9.874, 20.458], [1.83, 8.166, 22.337], [4.354, 4.667, 22.147], [0.467, 9.869, 20.372], [9.559, 9.918, 24.083], [7.074, 1.162, 22.332], [7.236, 2.839, 16.727], [7.16, 9.908, 18.631], [8.681, 9.274, 14.217], [3.351, 8.006, 16.353], [4.425, 5.036, 16.486], [9.952, 7.531, 16.504], [9.573, 7.632, 14.413], [1.029, 0.744, 15.571], [8.183, 4.582, 18.476], [10.063, 5.555, 15.621], [9.62, 9.639, 15.835], [3.516, 8.769, 18.293], [3.625, 6.454, 17.618], [4.3, 6.607, 15.285], [8.342, 3.996, 12.378], [1.828, 2.289, 16.405], [1.738, 4.637, 17.161], [0.838, 4.158, 15.55], [-0.344, 6.172, 18.272], [6.36, 1.044, 15.463], [1.023, 4.186, 19.491], [8.09, 6.628, 16.576], [8.719, 8.367, 18.34], [1.462, 10.099, 16.929], [1.599, 7.313, 16.232], [8.138, 4.587, 16.131]]}, "run_times": ["melt and quench of 2 cells with the learned potential PET-MAD, 64 runs (168 atoms): 2,189 to 7,628 s each on 4 vCPUs (AMD EPYC, Intel Xeon).", "r²SCAN relaxation, 128 runs (168 atoms): 124 to 956 s each on 16 vCPUs (AMD EPYC, Intel Xeon).", "HSE06 single point, 3 runs (168 atoms): 392 to 545 s each on 16 vCPUs (AMD EPYC)."]}